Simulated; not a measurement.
{"formula": "CuGeO3", "space_group": "Pmma", "property": "relaxed structure and ground state", "method": {"name": "r²SCAN", "program": "dft", "in_general": "The crystal is relaxed with density functional theory in a plane-wave PAW code, using r²SCAN, a meta-GGA functional, with spin. DFT starts from a learned potential's guess (PET-MAD or PET-OMat) where that lies near the starting structure, and from the starting structure too where the guess goes far. A few collinear magnetic orders are tried wherever a moment survives, and the relaxation keeps the starting symmetry unless such an order lowers it. All this is at 0 K, for perfectly ordered crystals, without zero-point energy, spin–orbit coupling, a Hubbard U or long-range dispersion forces."}, "values": {"volume_Å3_per_atom": 12.15, "density_g_per_cm3": 5.03, "formation_energy_eV_per_atom": -1.363, "cohesive_energy_eV_per_atom": 4.62, "band_gap_eV": 1.72, "least_direct_gap_eV": 1.98, "magnetic_order": "antiferromagnetic", "net_spin_moment_μB_per_formula_unit": 0.0, "largest_atomic_spin_moment_μB": 0.69}, "structure": {"cell": {"a": 8.505, "b": 2.949, "c": 4.845}, "sites": [["Cu", "2a", 0, 0, 0], ["Ge", "2f", 0.25, 0.5, 0.4207], ["O", "2e", 0.25, 0, 0.6258], ["O", "4j", 0.0818, 0.5, 0.2136]], "relaxed_in": "r²SCAN", "starting_structure": "a measured one from the Crystallography Open Database", "before_relaxation": {"space_group": "Pmma", "cell": {"a": 8.47, "b": 2.941, "c": 4.81}, "sites": [["Cu", "2a", 0, 0, 0], ["Ge", "2f", 0.25, 0.5, 0.4257], ["O", "2e", 0.25, 0, 0.63], ["O", "4j", 0.0838, 0.5, 0.2187]]}}, "measured": ["Measured at an unlisted temperature: a = 8.470 Å, b = 2.941 Å and c = 4.810 Å (Monatshefte für Chemie 98, 1352, 1967; COD 1539510). The relaxed volume is 1.4% larger. In the measured cell, the relaxed fractional coordinates put every atom within 0.03 Å of its measured place."], "notes_on_the_results": {"notes": ["Relaxed CuGeO₃: space group Pmma, 10 atoms in the primitive cell, 12.15 Å³ per atom, 5.03 g/cm³", "Neighbours: Cu has 6 O (4 at 1.93 and 2 at 2.79 Å) [CuO₄ square, angles 80 to 100°]. Ge has 4 O (2 at 1.75 and 2 at 1.78 Å) [GeO₄ tetrahedron]. O1 has 2 Ge at 1.78 Å (112° apart) and 2 Cu at 2.79 Å. O2 has 1 Ge at 1.75 Å and 2 Cu at 1.93 Å. The shortest Cu–Cu distance is 2.95 Å, Ge–Ge 2.95 Å and Cu–Ge 3.29 Å.", "The strongest bonds, judged by their lengths, form layers, and the shortest contact between those is Cu–O at 2.79 Å.", "Formation energy: −1.363 eV per atom, from fcc Cu (space group Fm-3m), Ge (space group Fd-3m) and O₂ molecules.", "Magnetism: antiferromagnetic, with no net moment. Spins are opposed in all of the Cu–Cu pairs at 2.95 Å and in all at 4.25 Å. The spins form alternating (210) layers, 2.4 Å apart. The moments within atomic spheres, whose radii are about 0.4 of each atom's shortest bond and so grow with it, are Cu ±0.69 μB.", "This is the lowest state found from 14 collinear starts. On the structure relaxed from parallel spins, rougher runs with fewer k-points give the states these energies in meV per Cu, by the share of Cu–Cu pairs that are opposed: this order (all at 2.94 Å, all at 4.22 Å and none at 4.87 Å), −24; all at 2.94 Å, all at 4.22 Å and all at 4.87 Å, −24; all at 2.94 Å, half at 4.22 Å and all at 4.87 Å, −23; all at 2.94 Å, half at 4.22 Å and none at 4.87 Å, −23; parallel, 0. With each relaxed and with the full k-points, this state lies 26 meV per Cu below parallel spins. The list leaves out further states, from −22 up.", "Band gap (r²SCAN): 1.72 eV, indirect. The least direct gap is 1.98 eV. That is in the zone of the magnetic cell, which is twice as large as the crystal's primitive cell and folds its bands."]}, "run_times": {"this_calculation": ["r²SCAN single point, 17 runs: from 5 s (10 atoms, 60 k-points, light settings) to 36 s (20 atoms, 24 k-points, spin-polarised, light settings) on 4 vCPUs, summing to 4.8 min.", "r²SCAN relaxation, 4 runs (spin-polarised): from 17 s (10 atoms, 324 k-points, 2 steps) to 38 s (10 atoms, 150 k-points, 11 steps) on 16 vCPUs (AMD EPYC), summing to 1.9 min.", "r²SCAN single point with band energies, 4 runs (20 atoms, 180 k-points, spin-polarised): from 15 s (bands at 9 k-points) to 36 s (bands at 33 k-points) on 16 vCPUs, summing to 1.8 min.", "Together these used 78 vCPU-minutes."]}}